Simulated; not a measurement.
{"formula": "Pb2HgNpO8", "space_group": "Cmmm", "property": "Bader charges", "method": {"name": "r²SCAN, with Bader's analysis of the density", "program": "our DFT code", "known_error": "In our tests on over 100 crystals, our DFT code's and VASP's mean charges of an element differed by 0.01 e in the median, and by about 0.3 e at most, in perchlorates, where our DFT code's match a calculation with all the electrons."}, "notes": ["Sites are numbered by element in the order of the structure's list, and are given only where an element's atoms differ by 0.05 e or more.", "A Bader charge is not an oxidation state: in a salt it's usually smaller, and in an alloy it also counts how the atoms share the space.", "Our own script averages the atoms' charges, and gives any maximum of the density on a bond between two like atoms of a non-metal or metalloid to those atoms.", "The values leave out spin–orbit coupling.", "The remaining notes are on the crystal's structure and ground state.", "A partly filled 5f shell has several states in r²SCAN, and a calculation can end in one that is up to 0.1 eV per atom above the lowest, with another gap and another ranking of the magnetic orders.", "The ground state's moments on neptunium are the spins alone, without the orbital moments that spin–orbit coupling brings. The real moments on neptunium, and their order, may be quite different, or they may vanish.", "r²SCAN puts the filled 5f levels of neptunium too high and the empty ones too low, so the real gap may be much wider than r²SCAN's, as it was by 1.5 to 2 eV in our tests of three dioxides.", "With spin–orbit coupling a gap in r²SCAN is usually too narrow, so it needn't be nearer the real one than the gap without.", "r²SCAN can choose the wrong magnetic order, or give one to a crystal that really has none."], "caution": "The crystal's structure or ground state is in some doubt; see the notes after the results.", "values": {"mean_charges_e": {"Pb": 2.17, "Hg": 1.19, "Np": 2.85, "O": -1.05}, "charges_of_unlike_sites_e": {"O1": -1.04, "O2": -1.09, "O3": -1.03}, "mean_basin_volumes_Å3": {"Pb": 14.4, "Hg": 18.1, "Np": 14.0, "O": 14.2}}, "structure": {"cell": {"a": 7.173, "b": 7.235, "c": 6.738}, "sites": [["Pb", "4k", 0, 0, 0.2489], ["Hg", "2b", 0.5, 0, 0], ["Np", "2c", 0.5, 0, 0.5], ["O", "4g", 0.1901, 0, 0], ["O", "4h", 0.1944, 0, 0.5], ["O", "8n", 0, 0.3043, 0.2882]], "relaxed_in": "r²SCAN", "starting_structure": "a calculated one from the Alexandria database"}, "ground_state": {"method": "r²SCAN", "program": "our DFT code", "energy_above_hull_meV_per_atom": 73, "magnetic_order": "antiferromagnetic", "kind_of_order_is_decided_in_this_method": false}, "notes_on_the_results": {"notes": ["The remaining notes are on the crystal's structure and ground state.", "The magnetic order is undecided, since the lowest states are too close to rank with confidence.", "The gap depends on the order: in r²SCAN and on the same k-points, another state, with a net moment of 1.0 μB per formula unit, has a gap that is 0.06 eV narrower."]}, "run_times": {"this_property": ["Our DFT code, r²SCAN single point with Bader charges (24 atoms, 108 k-points, spin-polarised): 66 s on 16 vCPUs (Intel Xeon)."]}}